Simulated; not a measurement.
{"formula": "Sc2HfGa", "space_group": "P4/mmm", "property": "optical response and colour of a metal", "method": {"name": "r²SCAN", "program": "dft", "known_error": "In our tests on 21 metals, its reflectance near 633 nm missed the measured one by 4 percentage points in the median, but by 19 to 28 in copper, TiN and AuAl₂, and in an earlier test by 38 in VN."}, "notes": ["The spectrum is that of independent particles, without local fields or spin–orbit coupling. The free electrons' damping isn't calculated, but taken as 0.1 eV. The transitions between bands are smeared by 0.1 eV, and their lifetimes, which would smooth peaks and dips, are left out.", "A reflectance is a flat surface's at normal incidence, and the colour is that of its mirror reflection in daylight. They and ε are means over polarisations. The film is free-standing and has that mean ε, and the sunlight is AM1.5G. The sphere is far smaller than the wavelength, and a value for a range is a mean over photon energy. The dip is the lowest clear local minimum from 390 to 750 nm, and its place is only rough.", "The lowest plasmon is taken as the first energy at which ε₁ rises through zero with an ε₂ under 2, or under 5 if that zero is sharp. The strongest peak of energy loss can lie far higher."], "structure": {"cell": {"a": 3.231, "c": 8.037}, "sites": [["Sc", "2g", 0, 0, 0.2749], ["Hf", "1c", 0.5, 0.5, 0], ["Ga", "1d", 0.5, 0.5, 0.5]], "relaxed_in": "r²SCAN", "starting_structure": "a calculated one from the Alexandria database"}, "values": {"unscreened_plasma_energy_of_free_electrons_eV": 3.85, "least_unscreened_plasma_energy_over_polarisations_eV": 2.72, "polarisation_of_plasmon_and_onset": "across c", "lowest_plasmon_eV": 7.26, "interband_onset_eV": null, "reflectance_percent": {"450 nm": 46, "550 nm": 49, "633 nm": 55, "650 nm": 56}, "permittivity_at_633_nm": {"ε1": -3.0, "ε2": 18}, "dip_in_reflectance": {"wavelength_nm": 430, "reflectance_percent": 45}, "interband_ε2": {"0.5 eV": 52, "0.75 eV": 38, "1 eV": 33, "1.25 eV": 25, "1.5 eV": 22, "2 eV": 17, "3 eV": 13, "5 eV": 7.8}, "plasmonic_quality_−ε1/ε2_at_633_nm": 0.17, "colour_CIELAB": {"L*": 76, "a*": 2, "b*": 4, "C*": 4}, "sunlight_absorbed_by_an_opaque_piece_percent": 43, "daylight_through_a_10_nm_film_percent": 28, "width_of_hyperbolic_range_eV": 0.0, "absorption_of_a_small_sphere_in_water_um2_per_um3": {"400 to 700 nm": 17, "700 to 1350 nm": 5.7}, "mean_interband_ε2_from_800_to_2500_nm": 33}, "ground_state": {"method": "r²SCAN", "program": "dft", "energy_above_hull_meV_per_atom": 96, "magnetic_order": "none"}, "notes_on_the_results": {"notes": ["The free electrons' plasma energy is 3.85 eV (4.3 across c and 2.7 along c). The plasmon is given for light polarised across c, where the crystal conducts best. That polarisation's ε₁ first rises through zero at 1.50 eV, but with an ε₂ of 20 that is too damped to count as a plasmon. The lowest zero that is sharp, or has little loss, is the plasmon at 7.26 eV. By axis, the lowest plasmons are: 7.26 eV (a zero at 1.50 eV is too damped) across c and none under 8 eV (a zero at 0.38 eV is too damped) along c.", "Up to 8 eV, the mean ε₂ of the transitions between bands has a local peak of 5.3 at 7.6 eV. For light polarised across c, the ε₂ of the transitions between bands is already over 1 at 0.3 eV, the lowest energy that is looked at, so no onset is given. A clear window, in which it stays under 1 just above the plasmon, is looked for only where the plasmon lies under 5 eV.", "At 633 nm, depending on the polarisation, it reflects 54% across c and 58% along c, a contrast of 5 points by the unrounded values.", "The absorption of a small sphere of it in water has no strong, clear peak between 0.5 and 5 eV, but rises to 69 μm² per μm³ by 5 eV. The sphere's plasmon needs ε₁ near −3.5 and a small ε₂.", "From 0.39 eV to 1.50 eV, ε₁ is negative for one polarisation and positive for another, and that is the widest of several such stretches. But to count as hyperbolic it has to be larger in size than ε₂ in both, and no such range is 0.05 eV wide. Within that stretch it comes nearest at 0.90 eV, where ε is −14 + 35i across c and 13 + 35i along c."]}, "run_times": {"this_property": ["r²SCAN single point with independent-particle optics (4 atoms, 726 k-points, 363-point k-mesh for the optics, 72 bands, k·p interpolation between the k-points): 27 s on 4 vCPUs (AMD EPYC)."]}}